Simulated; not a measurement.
{"formula": "Ag2CdSiSe3S", "space_group": "Cm", "property": "electric field gradients and quadrupole couplings", "method": {"name": "r²SCAN+rVV10", "program": "dft", "known_error": "In our tests on 74 crystals, 83 quadrupole couplings of various elements lay typically 10% from the measured ones, and within 25% four times in five, though small ones can be far off."}, "notes": ["The gradients are for atoms at rest. Vzz is the tensor's principal value of largest size. A coupling is the size of eQVzz/h, for the isotope's tabulated quadrupole moment Q (Stone, IAEA, INDC(NDS)-0833, 2021). A site's number counts its element's sites in the structure's order.", "The remaining notes are on the crystal's structure and ground state.", "r²SCAN+rVV10 puts Cu's and Ag's filled d levels too high, so such a compound's gap is typically 0.6 to 1.1 eV too narrow, and can close."], "values": {"sites": {"Ag": {"Vzz_1e21_V_per_m2": -5.36, "asymmetry": 0.28}, "Cd": {"Vzz_1e21_V_per_m2": 8.42, "asymmetry": 0.04}, "Si": {"Vzz_1e21_V_per_m2": -0.55, "asymmetry": 0.13}, "Se1": {"Vzz_1e21_V_per_m2": 23.4, "asymmetry": 0.44}, "Se2": {"Vzz_1e21_V_per_m2": 23.8, "asymmetry": 0.62}, "S": {"Vzz_1e21_V_per_m2": 10.0, "asymmetry": 0.43, "Vzz_axis": "towards a neighbouring Si", "isotope": "33S", "quadrupole_coupling_size_MHz": 16.8, "highest_NQR_line_MHz": 8.67}}}, "structure": {"cell": {"a": 8.05, "b": 8.15, "c": 7.134, "beta": 123.7}, "sites": [["Ag", "4b", 0, 0.2306, 0], ["Cd", "2a", 0.5129, 0, 0.4841], ["Si", "2a", 1.0122, 0, 0.4836], ["Se", "2a", 0.671, 0, 0.2409], ["Se", "4b", 0.1158, 0.222, 0.7178], ["S", "2a", 0.1263, 0, 0.2756]], "relaxed_in": "r²SCAN+rVV10", "starting_structure": "a calculated one from the Open Quantum Materials Database"}, "ground_state": {"method": "r²SCAN+rVV10", "program": "dft", "energy_above_hull_meV_per_atom": 43, "magnetic_order": "none"}, "notes_on_the_results": {"notes": ["By Löwdin's projections, S's p orbital along the axis of Vzz holds 1.40 electrons, and the two across it 1.74 each on average. These counts move charge from anions to cations, so they compare only between sites with like neighbours, and to about 0.03 electron. They can explain a change of tens of percent in a gradient, but no smaller one."]}, "run_times": {"this_property": ["r²SCAN+rVV10 single point with electric field gradients (8 atoms, 200 k-points): 27 s on 4 vCPUs (Intel Xeon).", "r²SCAN+rVV10 single point (8 atoms, 200 k-points): 88 s on 4 vCPUs (Intel Xeon).", "Together these used 7.7 vCPU-minutes."]}}